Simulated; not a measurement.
{"formula": "KNaPrNbO5", "space_group": "P4/nmm", "property": "electronic permittivity and Born charges", "method": {"name": "HSE06 perturbation theory, with the ions held, on the structure from r²SCAN", "program": "our DFT code", "known_error": "In our tests of HSE06 on 19 crystals without moments, the electronic permittivity was typically 2% from the measured one, and at worst 35% too low, but no tested crystal had 4f in the core."}, "notes": ["The indices and the reflectance, at normal incidence, hold well below the gap and above the vibrations, and the polarisability is by Clausius and Mossotti's relation. A single permittivity is a mean over directions, and the single index and the reflectance follow from the mean electronic permittivity. The principal indices are listed lowest first, and the birefringence is their spread.", "Tensors have x along a and y in the plane of a and b, and a Born tensor is that of the atom at its site's listed position, with a row for each direction of the field. An element's sites are numbered in the structure's order.", "The structure's stability wasn't tested in HSE06.", "The remaining notes are on the crystal's structure and ground state.", "Pr is calculated as trivalent, with its 4f electrons held in the core, so their moment and levels are left out. Its PAW file is pslibrary's, regenerated with an added f projector that was set by agreement with VASP.", "Pr's filled 4f level can really lie above the anions' bands, and narrow the gap greatly.", "The gap in r²SCAN is usually too narrow, unless a real 4f level lies inside it."], "values": {"electronic_permittivity": 3.2, "refractive_index": 1.79, "principal_refractive_indices": [1.756, 1.805, 1.805], "birefringence": 0.049, "reflectance_below_the_gap": 0.08, "electronic_polarisability_Å3_per_formula_unit": 13.9, "electronic_permittivity_tensor": [[3.26, 0, 0], [0, 3.26, 0], [0, 0, 3.08]], "born_charges_e": [{"site": "K", "mean": 1.23, "tensor": [[1.18, 0, 0], [0, 1.18, 0], [0, 0, 1.32]]}, {"site": "Na", "mean": 1.22, "tensor": [[1.23, 0, 0], [0, 1.23, 0], [0, 0, 1.19]]}, {"site": "Pr", "mean": 3.83, "tensor": [[3.99, 0, 0], [0, 3.99, 0], [0, 0, 3.49]]}, {"site": "Nb", "mean": 4.4, "tensor": [[4.82, 0, 0], [0, 4.82, 0], [0, 0, 3.56]]}, {"site": "O1", "mean": -1.84, "tensor": [[-1.12, 0, 0], [0, -1.12, 0], [0, 0, -3.29]]}, {"site": "O2", "mean": -2.21, "tensor": [[-2.53, -0.32, -0.61], [-0.32, -2.53, -0.61], [-0.35, -0.35, -1.57]]}]}, "structure": {"origin_choice": 2, "cell": {"a": 5.766, "c": 8.26}, "sites": [["K", "2a", 0.75, 0.25, 0], ["Na", "2c", 0.25, 0.25, 0.2411], ["Pr", "2b", 0.75, 0.25, 0.5], ["Nb", "2c", 0.25, 0.25, 0.7454], ["O", "2c", 0.25, 0.25, 0.9675], ["O", "8j", 0.0207, 0.0207, 0.6745]], "relaxed_in": "r²SCAN", "starting_structure": "a calculated one from the Materials Project"}, "ground_state": {"method": "r²SCAN", "program": "our DFT code", "energy_above_hull_meV_per_atom": 0, "magnetic_order_without_4f_moments": "none"}, "run_times": {"this_property": ["Our DFT code, HSE06 single point (18 atoms, 8 k-points): 26 s on 16 vCPUs (AMD EPYC).", "Our DFT code, HSE06 DFPT permittivity and Born charges with their ground state (18 atoms, 8 k-points): 76 s on 16 vCPUs (Intel Xeon).", "Together these used 27 vCPU-minutes."]}}